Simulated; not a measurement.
{"material": "amorphous SiO₂/largely crystalline HfO₂ with an oxide layer of 50% Ce and 50% W", "family": "dipole layers between amorphous silica and largely crystalline hafnia", "design": {"dopant": "Ce", "codopant": "W", "share": 50}, "added_cations_1e14_per_cm2": {"Ce": 3.63, "W": 3.63}, "method": "Learned potentials made this structure. NEP89 quenched the two films, and PET-MAD relaxed them, and then, with every mass set to 25 u, melted the middle of the stack at 5000 K, held it at 3200 K for 4.5 ps, cooled it to 1400 K in 9 ps and then to 100 K, and relaxed it. r²SCAN at 500 eV (PAW, Γ point, dipole correction) then relaxed it for up to 12 steps, towards 0.12 eV/Å. Atoms tagged 0 stayed where the potentials put them, and those tagged 2 moved as one body. The undoped stacks' and crystalline oxides' values were calculated beforehand in the DFT code, with the same PAW files. A threshold shift is the vacuum step of a blank, which is the same stack with a layer of HfO₂, less this stack's.", "check_against_measurements": "This method missed its check: for six elements, differences between mean shifts were 0.32 V off, where 0.25 was allowed and predicting no change gives 0.44. That supports a large change's direction, and not its size. The other quantities are unchecked. No measured shift was compared for Ce. No measured shift was compared for W.", "limits": "There is no silicon channel, gate metal or fixed charge, and the layer was put at the interface by hand. The potentials have no explicit long-range electrostatics. PET-MAD's energies favour large dipoles more than r²SCAN's do, so it probably exaggerates differences between layers. The slab's free faces can set its gap. The melt's height is fixed by an assumed volume for each oxide, which the added thickness mostly repeats.", "note": "This is one small glass. Its step scatters from glass to glass by 0.6 to 1.2 V, depending on the layer, so only the mean of many is a prediction. A state's shares are as the DFT code divides it among the atoms, and another division would give other shares.", "zero_of_the_shifts": "The blank only adds HfO₂ to HfO₂, which should shift nothing, yet its vacuum step lies 0.26 ± 0.05 V from that of the stack with no layer, for an unknown cause. So the zero of these shifts is unsure by about that much, and those from the blank were mostly more negative than the measured ones.", "threshold_shift_of_all_cells_V": {"mean": -0.465, "standard_error": 0.059, "cells": 124, "mean_from_the_stack_with_no_layer": -0.196}, "r2SCAN": {"vacuum_step_hafnia_less_silica_eV": -1.433, "slab_gap_eV": 1.573, "highest_filled_state_shares": {"O": 0.95, "Si": 0.0, "Hf": 0.04, "Ce": 0.0, "W": 0.0}, "lowest_empty_state_shares": {"O": 0.03, "Si": 0.0, "Hf": 0.0, "Ce": 0.97, "W": 0.0}, "threshold_shift_V": 0.064, "largest_force_left_eV_per_angstrom": 0.418, "dopants": {"Ce": {"effective_coordination_number": 4.06, "oxygen_bond_angstrom": 2.168, "share_of_its_oxygens_on_Si": 0.59, "share_of_its_oxygens_on_Hf": 0.35}, "W": {"effective_coordination_number": 4.38, "oxygen_bond_angstrom": 1.829, "share_of_its_oxygens_on_Si": 0.06, "share_of_its_oxygens_on_Hf": 0.67}}, "Si_O_Si_bridges": 40, "oxygens_on_one_Si": 16, "O_O_bonds": 0}, "structure_from_the_learned_potentials": {"cell_angstrom": [10.5, 10.5, 30.0], "elements": "O O Si O O O O Si Si O O Si O O O Si O O Si Si Si O O Si O O O Si O O Si Si O O O O O Si Si O O O Si Si O O Si O O Si O O O O O O O O O Si O Si Si O O O O Si Si O O Si Hf O O O Hf Hf O O O Hf O Hf O Hf Hf O O Hf Hf O O O O Hf O O O O Hf Hf O Hf Hf O O O O O O O O O Hf Hf Hf Hf O O O O O Hf O O Hf O O O O Hf O O O Hf Hf O O O Hf O O O Ce O O W O O O W O W O O O W O O Ce O Ce O Ce O O O O O O O", "tags": "1000101110101100011011011111001100111011010100010001010111100101000010001122121211112122222221222112121221121122111212221221111111121222112212211111111111111111111111111111", "positions_angstrom": [[9.69, 0.668, 11.309], [0.514, 7.755, 8.062], [7.578, 5.099, 6.101], [5.448, 2.96, 7.455], [9.676, 8.497, 11.86], [6.96, 9.418, 5.883], [0.838, 4.734, 14.51], [9.419, 4.651, 10.787], [2.525, 0.588, 9.474], [1.35, 4.02, 5.516], [4.57, 9.824, 12.614], [0.034, 3.964, 6.501], [1.201, 1.524, 9.65], [7.554, 7.761, 15.096], [3.249, 5.728, 5.746], [6.077, 6.374, 8.354], [7.47, 6.648, 5.527], [9.905, 5.86, 9.805], [10.089, 1.567, 10.002], [3.808, 7.034, 6.511], [5.367, 2.498, 11.007], [9.593, 3.125, 10.126], [5.039, 7.69, 5.682], [8.77, 9.819, 11.623], [0.524, 2.47, 13.414], [7.88, 9.647, 10.273], [6.264, 1.263, 10.546], [2.485, 6.508, 11.125], [6.71, 7.757, 7.787], [0.316, 5.029, 7.692], [6.549, 10.376, 9.751], [3.477, 0.53, 12.338], [4.504, 6.445, 7.885], [2.979, 3.756, 7.588], [5.916, 7.79, 12.408], [2.773, 0.016, 10.976], [10.314, 4.599, 12.145], [4.164, 3.02, 8.412], [10.243, 3.899, 13.608], [4.014, 7.94, 18.278], [4.05, 3.232, 5.264], [1.936, 6.227, 9.602], [5.555, 2.891, 5.848], [1.145, 3.201, 16.823], [9.461, 0.794, 8.695], [3.743, 1.508, 8.82], [9.966, 0.881, 7.165], [5.344, 9.346, 10.113], [0.534, 10.145, 6.852], [2.902, 4.169, 5.996], [2.411, 9.718, 8.592], [6.005, 6.262, 9.936], [6.595, 4.036, 5.336], [7.96, 5.077, 11.301], [0.008, 2.388, 6.888], [6.182, 3.382, 12.041], [3.655, 7.652, 11.058], [2.721, 0.999, 13.649], [1.372, 7.162, 12.092], [0.559, 6.25, 8.703], [9.084, 4.483, 5.935], [4.852, 8.616, 11.468], [1.488, 8.949, 7.506], [4.777, 3.529, 9.851], [8.576, 0.774, 6.355], [6.12, 1.372, 5.673], [6.996, 5.216, 7.636], [7.029, 0.372, 6.609], [0.322, 8.054, 12.943], [2.605, 8.134, 6.62], [6.599, 0.377, 8.234], [6.583, 7.89, 6.163], [7.155, 2.224, 19.206], [2.937, 9.263, 21.115], [6.572, 5.677, 24.728], [1.653, 0.429, 22.922], [4.663, 4.306, 20.648], [2.764, 9.176, 23.204], [1.688, 2.397, 18.157], [9.43, 3.927, 22.724], [2.339, 7.248, 16.136], [0.468, 6.349, 15.95], [1.752, 0.048, 16.541], [9.253, 4.024, 20.567], [4.13, 2.179, 24.692], [7.868, 7.105, 16.981], [0.178, 0.426, 24.309], [4.183, 0.43, 22.728], [9.379, 2.178, 24.684], [2.767, 2.179, 23.213], [8.014, 5.676, 23.2], [9.377, 5.682, 24.68], [6.574, 9.172, 24.729], [2.963, 2.236, 21.084], [1.321, 2.177, 24.736], [5.429, 0.423, 24.313], [4.181, 3.926, 22.729], [0.089, 2.211, 20.457], [5.387, 6.232, 20.438], [6.9, 3.924, 22.921], [3.648, 7.489, 20.403], [5.427, 7.424, 24.307], [8.268, 0.526, 18.91], [5.428, 3.925, 24.314], [8.016, 2.176, 23.206], [8.102, 5.663, 21.116], [3.08, 5.574, 21.162], [1.65, 3.927, 22.923], [3.583, 0.436, 18.721], [4.449, 2.649, 17.182], [9.428, 7.426, 22.717], [6.9, 0.425, 22.919], [0.441, 4.895, 20.136], [4.493, 4.454, 13.968], [1.753, 3.338, 19.92], [0.175, 3.927, 24.312], [6.493, 8.974, 14.088], [2.764, 5.678, 23.206], [1.32, 5.679, 24.73], [9.432, 0.43, 22.722], [8.042, 7.171, 19.024], [4.178, 7.424, 22.722], [6.573, 2.173, 24.733], [4.317, 0.247, 20.606], [8.099, 2.235, 21.026], [8.138, 9.182, 21.112], [9.494, 0.394, 20.567], [10.002, 7.491, 17.341], [7.195, 9.062, 17.487], [8.911, 5.474, 16.355], [6.434, 4.077, 16.161], [0.175, 7.426, 24.304], [0.153, 9.518, 19.924], [1.647, 7.427, 22.912], [4.13, 9.174, 24.679], [8.014, 9.175, 23.198], [6.965, 7.563, 20.585], [1.038, 4.753, 17.147], [6.898, 7.426, 22.911], [1.322, 9.173, 24.729], [8.47, 3.578, 16.269], [9.379, 9.177, 24.674], [4.129, 5.679, 24.684], [5.489, 1.905, 20.296], [10.414, 7.443, 19.602], [4.083, 1.988, 11.882], [2.266, 2.531, 15.785], [7.838, 0.086, 16.833], [8.801, 3.673, 14.304], [3.762, 5.277, 16.586], [0.915, 9.48, 13.489], [4.091, 7.205, 16.67], [10.228, 2.545, 16.354], [5.124, 4.281, 17.342], [1.864, 7.255, 19.484], [10.381, 7.254, 14.268], [6.041, 4.093, 18.956], [3.178, 1.031, 17.045], [4.857, 8.183, 15.401], [6.853, 0.067, 15.33], [2.859, 3.685, 13.524], [5.855, 6.341, 17.219], [0.73, 0.673, 14.667], [7.33, 1.903, 17.101], [5.974, 5.431, 11.85], [7.796, 9.941, 12.904], [4.348, 0.298, 16.06], [5.396, 8.972, 20.426], [8.569, 3.618, 18.705], [3.523, 4.185, 19.088], [9.427, 10.364, 16.16], [3.164, 5.185, 11.771]]}, "structure_after_r2SCAN": {"cell_angstrom": [10.5, 10.5, 30.0], "elements": "O O Si O O O O Si Si O O Si O O O Si O O Si Si Si O O Si O O O Si O O Si Si O O O O O Si Si O O O Si Si O O Si O O Si O O O O O O O O O Si O Si Si O O O O Si Si O O Si Hf O O O Hf Hf O O O Hf O Hf O Hf Hf O O Hf Hf O O O O Hf O O O O Hf Hf O Hf Hf O O O O O O O O O Hf Hf Hf Hf O O O O O Hf O O Hf O O O O Hf O O O Hf Hf O O O Hf O O O Ce O O W O O O W O W O O O W O O Ce O Ce O Ce O O O O O O O", "tags": "1000101110101100011011011111001100111011010100010001010111100101000010001122121211112122222221222112121221121122111212221221111111121222112212211111111111111111111111111111", "positions_angstrom": [[9.8, 0.787, 11.274], [0.514, 7.755, 8.062], [7.578, 5.099, 6.101], [5.448, 2.96, 7.455], [9.63, 8.614, 11.809], [6.96, 9.418, 5.883], [1.241, 5.038, 14.39], [9.538, 4.662, 10.738], [2.549, 0.576, 9.463], [1.35, 4.02, 5.516], [4.646, 9.882, 12.537], [0.034, 3.964, 6.501], [1.255, 1.538, 9.562], [7.721, 8.081, 14.962], [3.249, 5.728, 5.746], [6.077, 6.374, 8.354], [7.47, 6.648, 5.527], [9.871, 5.922, 9.768], [10.171, 1.614, 9.93], [3.808, 7.034, 6.511], [5.273, 2.62, 11.023], [9.768, 3.183, 10.047], [5.039, 7.69, 5.682], [8.821, 10.001, 11.582], [1.076, 2.802, 13.253], [7.872, 9.809, 10.289], [6.245, 1.422, 10.556], [2.496, 6.63, 11.085], [6.71, 7.757, 7.787], [0.316, 5.029, 7.692], [6.533, 10.514, 9.772], [3.486, 0.529, 12.289], [4.504, 6.445, 7.885], [2.979, 3.756, 7.588], [6.17, 8.011, 12.332], [2.73, -0.028, 10.974], [10.493, 4.839, 12.034], [4.164, 3.02, 8.412], [10.681, 4.153, 13.486], [4.33, 8.346, 18.103], [4.05, 3.232, 5.264], [1.953, 6.293, 9.578], [5.555, 2.891, 5.848], [1.556, 3.546, 16.681], [9.461, 0.794, 8.695], [3.743, 1.508, 8.82], [9.966, 0.881, 7.165], [5.341, 9.447, 10.074], [0.534, 10.145, 6.852], [2.902, 4.169, 5.996], [2.411, 9.718, 8.592], [6.095, 6.282, 9.943], [6.595, 4.036, 5.336], [8.033, 4.807, 11.28], [0.008, 2.388, 6.888], [5.804, 3.538, 12.225], [3.879, 7.532, 11.12], [2.903, 0.869, 13.718], [1.484, 7.557, 11.924], [0.559, 6.25, 8.703], [9.084, 4.483, 5.935], [4.97, 8.662, 11.432], [1.488, 8.949, 7.506], [4.727, 3.602, 9.826], [8.576, 0.774, 6.355], [6.12, 1.372, 5.673], [6.996, 5.216, 7.636], [7.029, 0.372, 6.609], [0.367, 8.303, 12.829], [2.605, 8.134, 6.62], [6.599, 0.377, 8.234], [6.583, 7.89, 6.163], [7.504, 2.712, 19.01], [3.378, 9.804, 20.871], [6.98, 6.251, 24.484], [2.061, 1.003, 22.678], [5.006, 4.707, 20.414], [3.172, 9.75, 22.959], [2.211, 2.837, 18.013], [9.838, 4.502, 22.479], [2.574, 7.607, 16.048], [0.756, 6.657, 15.817], [2.127, 0.486, 16.482], [9.62, 4.583, 20.313], [4.538, 2.753, 24.448], [8.206, 7.453, 16.816], [0.586, 1.0, 24.065], [4.591, 1.004, 22.484], [9.786, 2.753, 24.439], [3.175, 2.753, 22.968], [8.422, 6.251, 22.956], [9.785, 6.256, 24.435], [6.982, 9.746, 24.484], [3.377, 3.135, 20.789], [1.729, 2.751, 24.492], [5.837, 0.998, 24.068], [4.588, 4.5, 22.484], [0.493, 2.901, 20.179], [5.755, 6.717, 20.274], [7.307, 4.499, 22.677], [4.027, 7.955, 20.197], [5.835, 7.998, 24.062], [8.634, 1.008, 18.742], [5.836, 4.499, 24.069], [8.424, 2.75, 22.961], [8.454, 6.191, 20.909], [3.392, 6.048, 20.885], [2.058, 4.501, 22.678], [4.161, 0.85, 18.492], [4.83, 3.107, 17.002], [9.836, 8.0, 22.472], [7.308, 1.0, 22.674], [0.711, 5.591, 19.856], [4.774, 5.466, 13.638], [2.126, 4.121, 19.59], [0.583, 4.501, 24.067], [6.625, 9.307, 14.006], [3.172, 6.253, 22.962], [1.728, 6.254, 24.486], [9.84, 1.005, 22.477], [8.442, 7.529, 18.824], [4.586, 7.998, 22.478], [6.981, 2.747, 24.488], [4.835, 0.647, 20.378], [8.489, 2.782, 20.794], [8.584, 9.68, 20.851], [9.925, 0.995, 20.335], [10.305, 7.915, 17.098], [7.581, 9.421, 17.424], [9.263, 5.824, 16.19], [6.831, 4.522, 16.035], [0.583, 8.001, 24.059], [0.602, 10.168, 19.68], [2.055, 8.001, 22.667], [4.538, 9.749, 24.434], [8.422, 9.75, 22.954], [7.368, 8.015, 20.374], [1.413, 5.092, 17.076], [7.306, 8.0, 22.666], [1.73, 9.748, 24.484], [8.841, 3.914, 16.179], [9.787, 9.752, 24.429], [4.536, 6.254, 24.439], [5.857, 2.432, 20.138], [10.759, 8.072, 19.363], [3.952, 2.006, 11.775], [2.668, 2.932, 15.608], [8.163, 0.45, 16.724], [9.269, 3.85, 14.225], [4.137, 5.654, 16.232], [0.788, 9.773, 13.399], [4.34, 7.572, 16.511], [10.634, 2.881, 16.286], [5.474, 4.763, 17.185], [2.199, 7.811, 19.336], [10.556, 7.423, 14.132], [6.438, 4.565, 18.8], [3.589, 1.46, 16.869], [5.02, 8.604, 15.25], [7.153, 0.366, 15.26], [3.355, 4.059, 13.48], [6.124, 6.768, 17.08], [0.974, 0.988, 14.593], [7.644, 2.283, 16.928], [6.262, 5.665, 11.968], [7.896, 10.288, 12.854], [4.703, 0.796, 15.772], [5.838, 9.448, 20.178], [8.921, 4.085, 18.447], [3.963, 4.876, 18.735], [9.754, 10.718, 16.046], [2.856, 5.213, 11.776]]}, "run_times": ["melt and quench of 2 cells with the learned potential PET-MAD, 64 runs (172 atoms): 3,196 to 5,453 s each on 4 vCPUs (AMD EPYC).", "r²SCAN relaxation, 128 runs (172 atoms): 432 to 8,788 s each on 16 vCPUs (AMD EPYC, Intel Xeon).", "HSE06 single point, 4 runs (172 atoms): 599 to 1,943 s each on 16 vCPUs (AMD EPYC, Intel Xeon)."]}